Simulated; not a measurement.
{"step": "Si2H6* → SiH3SiH2* + H*", "covered_by": "Si*, 16 in the cell, or 13.7 a nm²", "face": "CoSi(100)", "about": "Part of a network of reactions for the thermal atomic layer deposition of CoSi on itself. The slab was cut from the crystal at rev-vdW-DF2's lattice (a = 4.419 Å), and is 7.5 Å thick, with its lowest 50% of atoms held and Co and Si outermost. In rev-vdW-DF2 it had the lowest surface energy, by only 1 to 3%, of 29 endings of 6 low-index faces that aren't polar, each in its smallest cell, at chemical potentials midway between those of the film's equilibria with its two neighbouring solids. In rev-vdW-DF2's tests of this slab with Cl, CO and an adatom, a finer k-mesh than the energies' moved an energy of adsorption by up to 0.008 eV (0.5%), a wider cell (where the site was the same) by 0.005 eV (0.3%), and more held layers by 0.01 eV (0.7%), where the percentages are of those energies' mean size. The clean slab has no moment in rev-vdW-DF2, but r²SCAN+rVV10 has a magnetic state that is 20 meV an atom lower, which isn't used.", "method": "Plane-wave PAW DFT in our DFT code. rev-vdW-DF2 made the structures and vibrations, from starts that learned potentials proposed, and r²SCAN+rVV10, optB88-vdW and RPBE are single points on those structures. optB88-vdW is close kin to rev-vdW-DF2, so their agreement shows little. RPBE has no dispersion, so it binds large fragments too weakly, to the slab and to each other. A star marks what is adsorbed. Energies are electronic, with no zero-point energy unless they say so. PET-MAD ran with D3 dispersion. The slab is Co48Si48, with its lowest 48 atoms held, in a cell of 1.17 nm² by 27.5 Å, with a dipole correction. Its k-mesh is 2×2 shifted for structures and 3×3 for energies, which are extrapolated from a Gaussian smearing of 0.2 eV. Each energy had a search for lower electronic states. rev-vdW-DF2's also tested for a magnet, and the other methods have spin only where it found one. In a bond or a structure the slab's atoms are marked (s) and the layer's (l), and z is from the slab's highest atom under the layer alone. Atoms count as bonded within 1.22 times the sum of their covalent radii plus 0.1 Å, and hollows of different stacking aren't told apart. Wavenumbers are with the slab held still, so by the reduced mass the stretch of a bond to one of its atoms is too low, by up to about half where that atom is much the lighter. The layer is held still too, so the stretch of a heavy atom's bond to one of its light atoms can be several times too low. The layer serves as the surface. Its atoms stay near their places in the lowest arrangement found in which all touch the slab, and none of the slab's moves by over about 1.8 Å. Each energy is taken against that layer alone. Whatever the equation names is added to the whole layer. Whether such a layer would form, or last at a process's temperature, isn't tested here. Each reactant and product is at its lowest found, in a cell of its own with the whole layer. But Si2H6* was sought by landing the free molecule, so a lower form may lie behind a barrier. A path may pass through such a form, and the values still count from the given one.", "the_layer_alone_in_rev-vdW-DF2": {"copies_by_their_bonds": {"Si to 1 Co and 1 Si": 6, "Si to 2 Co and 1 Si": 3, "Si to 1 Co": 2, "Si to 2 Co and 2 Si": 2, "Si to 1 Si": 2, "Si to 2 Co and 3 Si": 1}, "contacts_of_bonding_length_between_copies": {"Si–Si": 22}}, "search": "The learned potential PET-MAD began 18 scans and 40 guesses with the bonds half made, and refined the lowest. DFT tried 3 of its lowest paths, and a lower one may exist. Moves between sites are taken to be faster than the step.", "known_errors": ["Against 15 barriers of small molecules on Ru, Rh, Ir and NiAl, derived from measurements (three are those of functionals that match molecular beams, one of them RPBE), the mean absolute error was 0.41 eV (46% of the mean size) in rev-vdW-DF2, 0.50 (55%) in r²SCAN+rVV10, 0.35 (39%) in optB88-vdW and 0.16 (18%) in RPBE. On average rev-vdW-DF2 put the 7 from the gas 0.56 eV (77%) too low, the 5 splittings on the surface 0.29 eV (31%) too low and the 3 recombinations 0.28 eV (22%) too high. In rev-vdW-DF2, 29 differences between them of over 0.2 eV (0.87 on average) were 58% off, and 86% had the right sign. So rev-vdW-DF2 missed our pass mark (0.2 eV and 25%, with differences under 50% off and 85% right in sign). RPBE met it. Trends between faces are barely tested. No measured case had a halogen, a precursor or a large ligand, or was on Mo or a silicide.", "That check is of clean faces. Among spectators only two values were checked, water's binding among O on Ru and CO's barrier to burning among O on Rh (with 0.44 of a layer, against the measured 0.5), and the mean absolute error was 0.18 eV (20% of the mean size) in rev-vdW-DF2, 0.33 (37%) in r²SCAN+rVV10, 0.18 (21%) in optB88-vdW and 0.27 (30%) in RPBE. These are too few for a pass.", "A lower arrangement may exist. A fragment that is no step's reactant has seldom had such a start.", "Of 161 random states and tops on covered faces, a search twice as long from another seed found one lower by over 0.1 eV for 29 (18%), by 1.12 eV at most, and only a higher one for 25. It found one for 1 of the 2 that had none.", "In 14 random cases with no spin in the narrower cells, VASP's r²SCAN+rVV10 gave the saddles' heights over their two ends within 0.008 eV of this program's on average (1.0% of their mean size), and 0.04 eV at worst."], "outcome": "The top is a saddle that was converged on DFT's forces, with a negative curvature along its mode. DFT relaxations from its two sides gave the structures before and after it. Those could stop at 0.05 eV/Å, so either may be a shelf and no true minimum.", "top_above_the_reactants_eV": {"covered": {"rev-vdW-DF2": 0.49, "r²SCAN+rVV10": 0.5, "optB88-vdW": 0.58, "RPBE": 0.56, "range": "0.09 eV, 17% of their mean size (0.09 eV without RPBE)"}, "clean": {"rev-vdW-DF2": 0.2, "r²SCAN+rVV10": 0.21, "optB88-vdW": 0.23, "RPBE": 0.24}}, "top_above_the_free_molecule_eV": {"covered": {"rev-vdW-DF2": 0.08, "r²SCAN+rVV10": 0.1, "optB88-vdW": 0.09, "RPBE": 0.79, "range": "0.71 eV, 268% of their mean size (0.02 eV without RPBE)", "signs": "agree"}, "clean": {"rev-vdW-DF2": -2.06, "r²SCAN+rVV10": -2.46, "optB88-vdW": -1.82, "RPBE": -1.09}}, "top_above_the_products_eV": {"covered": {"rev-vdW-DF2": 1.55, "r²SCAN+rVV10": 1.62, "optB88-vdW": 1.67, "RPBE": 1.84, "range": "0.29 eV, 17% of their mean size (0.12 eV without RPBE)"}, "clean": {"rev-vdW-DF2": 0.71, "r²SCAN+rVV10": 0.75, "optB88-vdW": 0.62, "RPBE": 0.65}}, "reaction_energy_eV": {"covered": {"rev-vdW-DF2": -1.06, "r²SCAN+rVV10": -1.13, "optB88-vdW": -1.09, "RPBE": -1.28, "range": "0.22 eV, 19% of their mean size (0.07 eV without RPBE)", "signs": "agree"}, "clean": {"rev-vdW-DF2": -0.5, "r²SCAN+rVV10": -0.54, "optB88-vdW": -0.39, "RPBE": -0.41}}, "rise_of_the_top_from_the_clean_face_eV": {"rev-vdW-DF2": 2.14, "r²SCAN+rVV10": 2.56, "optB88-vdW": 1.92, "RPBE": 1.88, "range": "0.68 eV, 32% of their mean size (0.64 eV without RPBE)", "signs": "agree"}, "rates": {"about": "By transition-state theory, at kT/h over the highest in free energy of the top and the two sides, with no tunnelling, diffusion or count of equivalent paths. Where two fragments meet, a constant is per site, and is to be multiplied by both coverages. The adsorbate's atoms vibrate harmonically on a rigid slab, with imaginary modes and those under 50 cm⁻¹ raised to that, which understates the entropy of what is loosely bound. They leave out the layer's own vibrations and the entropy of its arrangements.", "°C": [200, 300, 400], "forward": {"rev-vdW-DF2_zero_point_change_to_the_top_eV": -0.08, "rev-vdW-DF2_prefactor_over_the_top_at_300_°C_per_s": "5.0e+11", "log10_rate_constant_per_s": {"rev-vdW-DF2": [7.4, 8.1, 8.7], "r²SCAN+rVV10": [7.3, 8.1, 8.6], "optB88-vdW": [6.4, 7.4, 8.0], "RPBE": [6.6, 7.5, 8.1], "range": [1.0, 0.7, 0.7], "range_without_RPBE": [1.0, 0.7, 0.7]}}, "backward": {"rev-vdW-DF2_zero_point_change_to_the_top_eV": -0.08, "rev-vdW-DF2_prefactor_over_the_top_at_300_°C_per_s": "4.3e+12", "log10_rate_constant_per_s": {"rev-vdW-DF2": [-3.0, -0.2, 1.7], "r²SCAN+rVV10": [-3.8, -0.9, 1.1], "optB88-vdW": [-4.3, -1.3, 0.8], "RPBE": [-6.1, -2.8, -0.5], "range": [3.1, 2.6, 2.2], "range_without_RPBE": [1.3, 1.1, 0.9]}}, "from_the_gas": {"about": "Of an ideal gas that is trapped at every collision, and then either leaves or takes this step, on 15 sites a nm².", "collisions_per_site_and_s_at_10_Pa": [10000.0, 9300.0, 8600.0], "log10_chance_per_collision": {"rev-vdW-DF2": [-3.8, -3.6, -3.5], "r²SCAN+rVV10": [-4.0, -3.8, -3.6], "optB88-vdW": [-4.0, -3.7, -3.6], "RPBE": [-11.4, -9.9, -8.8], "range": [7.6, 6.3, 5.3], "range_without_RPBE": [0.2, 0.2, 0.1]}}}, "in_rev-vdW-DF2": {"apart": {"Si2H6*": "no bond to the slab", "H*": "H to 1 Si", "SiH3SiH2*": "Si to 1 Si"}, "along_the_path": {"before": {"eV_against_the_top_on_the_structures_mesh": -0.48, "parting_Si5–H7_Å": 1.5, "bonded": "no bond to the slab"}, "top": {"eV_against_the_top_on_the_structures_mesh": 0.0, "parting_Si5–H7_Å": 1.72, "bonded": "Si to 1 Si; H to 1 Si"}, "after": {"eV_against_the_top_on_the_structures_mesh": -0.99, "parting_Si5–H7_Å": 3.15, "bonded": "Si to 1 Si; H to 1 Si"}}, "at_the_top": {"bonds_to_the_slab_Å": {"Si5–Si(l)": [2.76], "H7–Si(l)": [1.76]}, "own_bonds_Å": {"Si1–H2": 1.49, "Si1–H3": 1.5, "Si1–H4": 1.5, "Si1–Si5": 2.35, "Si5–H6": 1.5, "Si5–H7": 1.72, "Si5–H8": 1.51}, "bader_charge_e": -0.26, "bader_charges_e": {"Si1": 1.95, "H2": -0.64, "H3": -0.65, "H4": -0.65, "Si5": 1.52, "H6": -0.64, "H7": -0.51, "H8": -0.63}, "work_function_eV": {"the_layer_alone": 4.54, "with_it": 4.62}, "wavenumbers_cm-1": "390i 40 53 87 134 156 257 367 413 439 500 570 607 776 851 902 912 927 1184 2029 2067 2127 2139 2150", "structure_Å": "Si1 0.00 0.00 5.29; H2 -0.18 -0.31 6.74; H3 -1.33 -0.12 4.62; H4 0.47 1.41 5.15; Si5 1.54 -1.44 4.25; H6 2.91 -0.83 4.23; H7 0.66 -2.48 3.19; H8 1.74 -2.66 5.11; Si(l) 1.07 -0.21 1.83; Si(l) -0.06 -3.59 2.03"}}, "notes": ["Si2H6* is bound differently on the clean face (Si to 1 Co and 1 Si (×2); H to 1 Co (×2)), so the two faces' values are of unlike states.", "Si2H6* is taken as it lands from the gas, with no full bond from its Si to the slab. A form with one may be much lower, and may be the one in which it lands on another face.", "The two faces' tops are bound in unlike ways, so their difference includes a change of path.", "In RPBE the reactant lies above the free molecule at this structure, so barriers and rates from that state mean little there."], "doubts": ["Some of these results are doubtful; see the notes after them."], "notes_on_the_results": {"doubts": ["In rev-vdW-DF2 1 of 3 starts of Si2H6* on the clean face didn't stay as they were. The lowest of those became SiH3SiH2* + H*, 0.05 eV above the given state, which may be short-lived.", "On PET-MAD 16 of 40 starts of Si2H6* on the clean face broke up, so it may split as it lands. Its state is only the lowest that stayed whole."]}, "run_times": ["a search for a fragment's layers with the learned potential PET-MAD (120 atoms): 4,148 s on 16 vCPUs (AMD EPYC).", "anneals by molecular dynamics, and relaxations with a learned potential, and not DFT (112 atoms): 157 s on one shared H100.", "relaxations with a learned potential, and not DFT (112 atoms): 2 s on one shared H100.", "rev-vdW-DF2 relaxation of a slab in our DFT code, 5 runs (112 atoms): 84 to 147 s each on 16 vCPUs (AMD EPYC).", "rev-vdW-DF2 single point on a slab in our DFT code, with a search for lower electronic states, 4 runs (112 to 120 atoms): 28 to 774 s each on 16 vCPUs (AMD EPYC, Intel Xeon).", "a search for a fragment's poses with the learned potential PET-MAD (120 atoms): 322 s on 16 vCPUs (Intel Xeon).", "a search for a step's saddles with the learned potential PET-MAD (120 atoms): 2,824 s on 16 vCPUs (Intel Xeon).", "rev-vdW-DF2 search for a saddle and its ends in our DFT code, with the learned potential PET-MAD choosing the steps (120 atoms): 1,079 s on 16 vCPUs (AMD EPYC).", "r²SCAN+rVV10 single point on a slab in our DFT code, with a search for lower electronic states, 2 runs (112 to 120 atoms): 271 to 381 s each on 16 vCPUs (Intel Xeon).", "optB88-vdW single point on a slab in our DFT code, with a search for lower electronic states, 2 runs (112 to 120 atoms): 45 to 52 s each on 16 vCPUs (AMD EPYC).", "RPBE single point on a slab in our DFT code, with a search for lower electronic states, 2 runs (112 to 120 atoms): 62 to 97 s each on 16 vCPUs (AMD EPYC, Intel Xeon).", "rev-vdW-DF2 force constants of an adsorbate by finite differences in our DFT code, 2 runs (120 atoms): 406 to 1,111 s each on 16 vCPUs (AMD EPYC, Intel Xeon)."]}